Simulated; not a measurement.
{"fragment": "cyclo[CH2CH2CH2CH2CH2]", "formula": "C5H10", "face": "θ-CuAl₂(101)", "about": "Part of a network of reactions for the thermal atomic layer deposition of CuAl2 on itself. The slab was cut from the crystal at rev-vdW-DF2's lattice (a = 6.044, c = 4.870 Å), and is 6.3 Å thick, with its lowest 42% of atoms held and Al and Cu outermost. In rev-vdW-DF2 its surface energy is 20% above that of the lowest face that was tried, (001), at chemical potentials midway between those of the film's equilibria with its two neighbouring solids. In rev-vdW-DF2's tests of this slab with Cl, CO and an adatom, a finer k-mesh than the energies' moved an energy of adsorption by up to 0.03 eV (2.5%), a wider cell (where the site was the same) by 0.01 eV (1.1%), and more held layers by 0.11 eV (10.4%), where the percentages are of those energies' mean size. By rev-vdW-DF2's static energies this ending would take up more Al even at the film's Al-poor limit, so a lone fragment here binds to a face that would probably be partly covered. The film is taken to be this form of the crystal, though it may grow in another, or be amorphous.", "method": "Plane-wave PAW DFT. rev-vdW-DF2 made the structures and vibrations, from starts that learned potentials proposed, and r²SCAN+rVV10, optB88-vdW and RPBE are single points on those structures. optB88-vdW is close kin to rev-vdW-DF2, so their agreement shows little, and RPBE has no dispersion, so it binds large fragments too weakly. A star marks what is adsorbed. Each fragment is alone in its cell on a clean face, where a film that grows is crowded and rough. Energies are electronic, with no zero-point energy unless they say so. The slab is Al48Cu24, with its lowest 30 atoms held, in a cell of 1.41 nm² by 25 Å, with a dipole correction. Its k-mesh is 2×2 shifted for structures and 3×3 shifted for energies, which are extrapolated from a Gaussian smearing of 0.2 eV. Each energy had a search for lower electronic states. rev-vdW-DF2's also tested for a magnet, and the other methods have spin only where it found one. Free molecules and solids were relaxed in rev-vdW-DF2 too, in cells and meshes of their own, and each method has one cutoff for them and the slab. Atoms count as bonded within 1.22 times the sum of their covalent radii plus 0.1 Å, and hollows of different stacking aren't told apart. Wavenumbers are with the slab held still, so by the reduced mass the stretch of a bond to one of its atoms is too low, by up to about half where that atom is much the lighter.", "search": "The learned potential PET-MAD relaxed 112 starts, which were made by docking it at random sites. It then tried 96 changes to the lowest. Another learned potential relaxed 144 more starts. DFT relaxed 5 of the proposed structures.", "known_errors": ["Against 9 binding energies of H, O and small molecules on Ru, Rh and Ir, derived from measurements, the mean absolute error was 0.33 eV (29% of the mean size) in rev-vdW-DF2, 0.49 (43%) in r²SCAN+rVV10, 0.33 (29%) in optB88-vdW and 0.29 (25%) in RPBE. In rev-vdW-DF2, all of them were too strong. RPBE's error is mostly that of NH₃ and two alkanes, which it binds too weakly or not at all. In rev-vdW-DF2, 7 differences between them of over 0.2 eV (0.61 on average) were 25% off, and 100% had the right sign. So rev-vdW-DF2 missed our pass mark (0.2 eV and 25%, with differences under 50% off and 85% right in sign). Trends between faces are barely tested. No measured case had a halogen, a precursor or a large ligand, or was on Mo or a compound.", "A random 75 early fragments were searched again, about three times as hard and from another seed. In rev-vdW-DF2 that found a state over 0.1 eV lower (3% of a mean formation energy) in 6 of them, by at most 0.8 eV. The larger ones among them had had about 50 to 65 starts on PET-MAD, where later ones have 112."], "adsorption_energy_eV": {"reaction": "cyclo[CH2CH2CH2CH2CH2](g) → cyclo[CH2CH2CH2CH2CH2]*", "rev-vdW-DF2": -0.38, "r²SCAN+rVV10": -0.38, "optB88-vdW": -0.47, "RPBE": 0.19, "range": "0.66 eV, 186% of their mean size (0.09 eV without RPBE)", "signs": "differ, but only by RPBE's"}, "formation_energy_eV": {"reaction": "5 CH4(g) → cyclo[CH2CH2CH2CH2CH2]* + 5 H2(g)", "rev-vdW-DF2": 3.08, "r²SCAN+rVV10": 3.54, "optB88-vdW": 3.01, "RPBE": 4.3, "range": "1.29 eV, 37% of their mean size (0.53 eV without RPBE)", "signs": "agree"}, "desorption": {"about": "Whole, by detailed balance with an ideal gas, assuming that every collision sticks with no barrier, on 15 sites a nm². It may react sooner. The adsorbate's atoms vibrate harmonically on a rigid slab, with imaginary modes and those under 50 cm⁻¹ raised to that, which understates the entropy of what is loosely bound.", "°C": [200, 300, 400], "rev-vdW-DF2_zero_point_change_on_adsorbing_eV": -0.0, "free_energy_of_adsorption_at_10_Pa_eV": {"rev-vdW-DF2": [0.75, 0.97, 1.19], "r²SCAN+rVV10": [0.75, 0.97, 1.19], "optB88-vdW": [0.66, 0.89, 1.11]}, "log10_rate_constant_per_s": {"rev-vdW-DF2": [11.9, 12.5, 12.8], "r²SCAN+rVV10": [11.9, 12.5, 12.8], "optB88-vdW": [11.0, 11.7, 12.2], "range": [0.9, 0.8, 0.6]}, "unbound_at_this_structure_or_too_weakly_bound_for_a_rate_in": ["RPBE"]}, "in_rev-vdW-DF2": {"bonded": "no bond to the slab", "bonds_to_the_slab_Å": "none, and the nearest contact is 2.98 Å", "own_bonds_Å": {"C1–C4": 1.55, "C4–C7": 1.55, "C7–C10": 1.54, "C1–C13": 1.53, "C10–C13": 1.53}, "bader_charge_e": -0.09, "bader_charges_e": {"C1": 0.04, "C4": 0.03, "C7": 0.03, "C10": 0.04, "C13": 0.03}, "work_function_eV": {"clean": 4.6, "with_it": 4.47}, "largest_move_of_a_slab_atom_Å": 0.02, "wavenumbers_cm-1": "18 34 48 54 66 72 76 268 533 601 740 796 844 871 885 893 935 969 1015 1029 1135 1161 1177 1195 1238 1262 1270 1281 1298 1301 1425 1427 1434 1436 1456 2861 2893 2914 2928 2930 2962 2968 2977 2979 2995", "poses_and_their_eV_above_it_on_the_structures_mesh": [["no bond to the slab", 0.0], ["no bond to the slab", 0.03]], "structure_Å": "C1 0.00 0.00 3.62; H2 -0.17 0.25 4.68; H3 -0.99 -0.07 3.14; C4 0.81 -1.31 3.50; H5 0.67 -1.95 4.39; H6 0.47 -1.90 2.64; C7 2.29 -0.89 3.31; H8 2.97 -1.38 4.02; H9 2.64 -1.17 2.30; C10 2.31 0.65 3.45; H11 3.11 1.12 2.86; H12 2.45 0.94 4.50; C13 0.90 1.07 2.99; H14 0.85 1.00 1.88; H15 0.63 2.10 3.27"}, "run_times": ["a search for a fragment's poses with the learned potential PET-MAD (87 atoms): 389 s on 16 vCPUs (AMD EPYC).", "relaxations with a learned potential, and not DFT (87 atoms): 8 s on one shared H100.", "rev-vdW-DF2 relaxation of a slab, 6 runs (72 to 87 atoms): 53 to 698 s each on 16 vCPUs (AMD EPYC, Intel Xeon).", "rev-vdW-DF2 single point on a slab, with a search for lower electronic states, 3 runs (72 to 87 atoms): 18 to 295 s each on 16 vCPUs (AMD EPYC, Intel Xeon).", "r²SCAN+rVV10 single point on a slab, with a search for lower electronic states, 2 runs (72 to 87 atoms): 179 to 322 s each on 16 vCPUs (AMD EPYC, Intel Xeon).", "optB88-vdW single point on a slab, with a search for lower electronic states, 2 runs (72 to 87 atoms): 32 to 417 s each on 16 vCPUs (Intel Xeon).", "RPBE single point on a slab, with a search for lower electronic states, 2 runs (72 to 87 atoms): 27 to 38 s each on 16 vCPUs (AMD EPYC).", "rev-vdW-DF2 force constants of an adsorbate by finite differences in the DFT code, 3 runs (87 atoms): 532 to 726 s each on 16 vCPUs (AMD EPYC, Intel Xeon)."]}